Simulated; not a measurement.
{"formula": "Na3Li(CO3)2", "space_group": "C2/m", "property": "spin–orbit splittings at the band edges", "method": {"name": "r²SCAN with spin–orbit coupling", "program": "dft", "known_error": "In our tests on 11 semiconductors with no atom heavier than tellurium, r²SCAN's split-off energies were typically 5% under the measured ones (in Carrier and Wei, arXiv:cond-mat/0403409), while its gaps are usually too narrow, and its spin splittings have had only one test against measurement (Sakano et al., arXiv:1205.3005)."}, "notes": ["The bands, and so the gap, were made self-consistent with spin–orbit coupling, with no atom moved.", "The crystal has an inversion, which with time reversal keeps every level twofold, so no band's spins are split.", "Coordinates of k are in the reciprocal axes of the conventional cell.", "The remaining notes are on the crystal's structure and ground state.", "The gap in r²SCAN is typically 20 to 30% too narrow, by our tests."], "structure": {"cell": {"a": 8.7, "b": 5.09, "c": 5.774, "beta": 102.32}, "sites": [["Na", "2a", 0, 0, 0], ["Na", "4i", 0.333, 0, 0.2664], ["Li", "2c", 0, 0, 0.5], ["C", "4i", 0.3358, 0, 0.7341], ["O", "4i", 0.2075, 0, 0.8113], ["O", "8j", 0.0998, 0.2814, 0.3057]], "relaxed_in": "r²SCAN", "starting_structure": "a calculated one, made by putting other elements into a structure from the Materials Project or the Crystallography Open Database and relaxing it with the learned potential PET-OMat"}, "values": {"r²SCAN_gap_without_the_coupling_eV": 5.1, "r²SCAN_gap_with_the_coupling_eV": 5.1, "valence_top_at": "near k = (0.03, 0, −0.47)", "conduction_bottom_at": "Γ", "valence_spin_splitting_meV": 0, "valence_spin_splitting_coefficient_α_eV_Å": 0, "conduction_spin_splitting_meV": 0, "conduction_spin_splitting_coefficient_α_eV_Å": 0}, "ground_state": {"method": "r²SCAN", "program": "dft", "energy_above_hull_meV_per_atom": 19, "magnetic_order": "none"}, "notes_on_the_results": {"notes": ["Without the coupling, neither edge is a threefold level that lies clear of the other bands, so no split-off energy is given."]}, "run_times": {"this_property": ["r²SCAN+SOC single point with band energies (12 atoms, 72 k-points, with a search for the band edges over many further k-points): 15 s on 16 vCPUs (Intel Xeon)."]}}